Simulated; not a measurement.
{"subject": "A step of wet etching: the Si–O bond of Si(OH)₂F–OH, attacked in water by HF₂⁻, with 3 further water molecules", "context": "The molecule can be a dissolved product of etching. The etchant is met in buffered and dilute HF. Clusters and etchants are crossed systematically, so this needn't be a workable etch, and one step's rate isn't a film's etch rate.", "cluster_smiles": "O[Si:1](O)(F)[OH:2]", "etchant_smiles": "[F-:3].F", "numbered_atoms": "1 is the centre, 2 leaves it, and 3 or an atom like it attacks. Protons on N, O, S and halogens are free to move, so the names are of the starting forms.", "total_charge": -1, "method": {"search": "A learned potential (OrbMol-v2), with a correction for the solvent that we fitted to DFT, searched at random for the complexes, intermediates and saddles, with protons passing directly or by way of the other molecules. It kept only paths on which the named etchant breaks the named bond, though a water may bind the centre too, and which leave the cluster's other bonds whole. So an attack by another of the molecules, on another bond or on a capping group may be faster. Most of that search ran on a quicker network that we taught to copy the potential, which then refined the lowest. All structures are closed shells, so no path by way of radicals, or of the solid's own electrons and holes, was searched.", "structures_and_vibrations": "B3LYP-D4 in PySCF, in a C-PCM continuum of water with SMD's radii (but at least 2 Å for metals), then converged the lowest candidates, followed each saddle downhill to both its ends by relaxations in short steps, and gave the vibrations, by differences of its forces. Its basis is def2-SVP on H to F, and def2-TZVP on heavier atoms without the main groups' f functions, with diffuse functions on N, chalcogens and halogens. Every structure, vibration and energy here is from DFT or beyond. ", "energies": "Final energies are single points by PySCF, in the def2-TZVPD basis with density fitting, in SMD's continuum of water at 25 °C, with SMD18's radii for Br and I and at least 2 Å for each metal. Elements past Kr have def2's scalar-relativistic core potentials, and there is no other relativity, no spin–orbit coupling and no counterpoise correction. The second continuum is C-PCM, with 1.2 times the van der Waals radii (1.32 Å for H, and at least 2.4 Å for metals) and no surface tensions. The values in a vacuum are on the same structures. There most ions with two or more negative charges don't bind their last electrons, which only the basis holds in. CCSD(T) is a composite estimate of its basis limit in a vacuum, with ωB97M-V's solvation energy added: Hartree–Fock in quadruple zeta, MP2's correlation extrapolated from triple and quadruple zeta (both by PySCF), and Psi4's DLPNO-CCSD(T) less its local MP2 in triple zeta, with its normal cut-offs, but for a tight one on pairs and looser ones on triples. The bases are jun-cc-pV(n+d)Z for H, B to F and Al to Cl, cc-pwCVnZ for the d block, and aug-cc-pwCVnZ less its highest diffuse shell for the heavier p block, with core potentials from Cu on. The d block's outer cores and the heavier p block's d shells are correlated, and other cores are frozen. On 14 small reactions of ours, the local approximation was 0.014 eV (0.6% of their mean size) from canonical CCSD(T) on average, and at most 0.04 eV (3%), and bound every complex a little too weakly.", "charges_and_bond_orders": "Charges, Wiberg's bond orders (both in intrinsic atomic orbitals) and frontier levels are ωB97M-V's in SMD. Atoms are numbered by their lines in that point's own structure, and angles are in degrees.", "free_energies": "A free energy adds to each method's energy the zero-point and thermal terms of a rigid rotor and harmonic oscillator, with Grimme's free-rotor entropy for soft modes, at 1 mol/L. Each state is the lowest arrangement that was found for it, with no symmetry number or entropy of conformers, so values are for one bond. Changes of conformer and of hydrogen bonds, the moves of protons away from an intermediate's centre or within the reactants' and products' complexes, and a metal's uptake of water are all taken to be fast.", "barriers_and_rates": "The barrier is the largest rise in free energy along the path, from the separate reactants, their complex, or any intermediate that is reached before that rise's top. B3LYP-D4, with estimated thermal terms, judges which minima off the path are so reached. But where such a minimum seemed deep enough to raise the barrier, and its way in lay within about 30 kJ/mol of that top, ωB97M-V at 25 °C settles it for all methods. Every method's barrier is along the path that is lowest by ωB97M-V, which needn't be its own lowest. Rates are Eyring's, with no tunnelling or recrossing. The continuum is that of pure water at 25 °C at every temperature, which is a rough stand-in for a hot or concentrated bath, and its own entropy is counted in the energy. Bringing molecules together costs a gas's entropy here, so a barrier from the separate reactants probably grows too fast with temperature, by roughly 15 kJ/mol in 100 K, and these rates give no reliable activation energy."}, "known_errors": "These calculations missed their check against measurements, in every method. On 31 measured rates of molecules in water, ωB97M-V's barriers are 13 kJ/mol (17%) off on average, which is over a hundredfold in rate. It orders 49 of 53 clearly different pairs of molecules' rates rightly, but its differences are about as far off as the measured ones are large. Against 19 etch rates of Si, Ge and their compounds, each taken as one site's barrier, it's 27 kJ/mol (30%) off, and orders only 16 of 21 clear pairs rightly, so it doesn't predict selectivities. Its 22 activation energies are 30 kJ/mol (51%) too low on average. No molecule tested an oxidation, fluoride's attack on Si, or any bond of Si or Ge but Si–O, and nothing tested HfO₂, ZrO₂, a low-k film or any III–V compound but AlN. For Si–O bonds, ωB97M-V's barriers are 13 kJ/mol (19%) too high on average for four methylsiloxanes with H₃O⁺ and OH⁻, but 30 (30%) too low against six etch rates of silica. In our own tests, three new searches in place of the one, with an earlier and less thorough way of following them up, moved 102 barriers by 4 kJ/mol (6%) on average, 13 of them by over 10, and by at most 26. Converging and vibrating the structures again in a triple-zeta basis on every atom moved 21 smaller cases' barriers by 1.2 kJ/mol (1.4%) on average, and by at most 4. The forces leave out the grid's response. Adding it, on a finer grid, moved 34 structures' free energies by 0.3 kJ/mol on average (0.4% of a typical barrier), and by at most 3.", "separate_reactants": {"about": "The zero of every level is the cluster alone at 1 mol/L, and the etchant together with its waters at 1 mol/L, each in the continuum. The etchant's waters are arranged as in a further search, for forms with fewer hydrogen bonds, whose softer vibrations lower the free energy. ", "cluster": {"centre": "Si2", "centre's_charge": 2.03, "centre's_neighbours": [{"atoms": "Si2–O4", "group": "OH, which leaves", "length_ang": 1.617, "bond_order": 0.77, "charge": -0.91, "hydrogen_bonds_accepted": 0}, {"atoms": "Si2–O1", "group": "OH", "length_ang": 1.621, "bond_order": 0.77, "charge": -0.91, "hydrogen_bonds_accepted": 0, "angle_from_the_leaving_atom": 104}, {"atoms": "Si2–O3", "group": "OH", "length_ang": 1.624, "bond_order": 0.77, "charge": -0.92, "hydrogen_bonds_accepted": 0, "angle_from_the_leaving_atom": 110}, {"atoms": "Si2–F5", "group": "F", "length_ang": 1.612, "bond_order": 0.62, "charge": -0.59, "hydrogen_bonds_accepted": 0, "angle_from_the_leaving_atom": 111}], "highest_filled_eV": -11.903, "lowest_empty_eV": 0.567}, "etchant_with_its_waters": {"molecules": "HF₂⁻ + 3 H₂O", "highest_filled_eV": -11.33, "imaginary_modes_counted_as_real_per_cm": ["52i"]}}, "mechanism": "associative: the centre takes a new group, and the bond breaks afterwards", "lowest_path_found": [{"point": "the reactants' complex", "molecules": "SiH₃O₃F + HF₂⁻ + 3 H₂O", "free_energy_at_25_C_kJ_per_mol": {"ωB97M-V": 13.4, "PBE0-D3(BJ)": 5.6, "r²SCAN-D4": -0.9, "LC-ωPBE-D3(BJ)": 17.7, "CCSD(T)": 19.3, "ωB97M-V in C-PCM": 6.2}, "energy_without_thermal_terms_by_ωB97M-V_kJ_per_mol": -66.5, "centre": "Si2", "centre's_charge": 1.99, "centre's_neighbours": [{"atoms": "Si2–O5", "group": "OH, which leaves", "length_ang": 1.626, "bond_order": 0.76, "charge": -0.93, "hydrogen_bonds_accepted": 1}, {"atoms": "Si2–O1", "group": "OH", "length_ang": 1.619, "bond_order": 0.79, "charge": -0.95, "hydrogen_bonds_accepted": 0, "angle_from_the_leaving_atom": 110}, {"atoms": "Si2–O3", "group": "OH", "length_ang": 1.623, "bond_order": 0.78, "charge": -0.94, "hydrogen_bonds_accepted": 0, "angle_from_the_leaving_atom": 113}, {"atoms": "Si2–F4", "group": "F", "length_ang": 1.612, "bond_order": 0.61, "charge": -0.59, "hydrogen_bonds_accepted": 0, "angle_from_the_leaving_atom": 109}]}, {"point": "saddle 1", "what": "Between the two ends of its descents, Si2–F7 forms and H16 moves from O8 to F6.", "unstable_mode_per_cm": "175i", "that_mode_mostly_changes": ["Si2–F7"], "free_energy_at_25_C_kJ_per_mol": {"ωB97M-V": 39.1, "PBE0-D3(BJ)": 38.5, "r²SCAN-D4": 26.7, "LC-ωPBE-D3(BJ)": 45.8, "CCSD(T)": 48.1, "ωB97M-V in C-PCM": 36.7}, "energy_without_thermal_terms_by_ωB97M-V_kJ_per_mol": -40.2, "centre": "Si2", "centre's_charge": 1.96, "centre's_neighbours": [{"atoms": "Si2–O5", "group": "OH, which leaves", "length_ang": 1.646, "bond_order": 0.74, "charge": -0.92, "hydrogen_bonds_accepted": 0}, {"atoms": "Si2–O1", "group": "OH", "length_ang": 1.632, "bond_order": 0.76, "charge": -0.94, "hydrogen_bonds_accepted": 0, "angle_from_the_leaving_atom": 117}, {"atoms": "Si2–O3", "group": "OH", "length_ang": 1.645, "bond_order": 0.74, "charge": -0.92, "hydrogen_bonds_accepted": 0, "angle_from_the_leaving_atom": 120}, {"atoms": "Si2–F4", "group": "F", "length_ang": 1.641, "bond_order": 0.56, "charge": -0.63, "hydrogen_bonds_accepted": 0, "angle_from_the_leaving_atom": 96}, {"atoms": "Si2–F7", "group": "F", "length_ang": 2.27, "bond_order": 0.19, "charge": -0.67, "hydrogen_bonds_accepted": 2, "angle_from_the_leaving_atom": 80}], "other_changing_bonds": [{"atoms": "F6–H16", "length_ang": 1.08, "bond_order": 0.47}, {"atoms": "O8–H16", "length_ang": 1.286, "bond_order": 0.36}]}, {"point": "intermediate 1", "what": "an adduct", "molecules": "SiH₃O₃F₂⁻ + HF + 3 H₂O", "free_energy_at_25_C_kJ_per_mol": {"ωB97M-V": 13.2, "PBE0-D3(BJ)": 14.1, "r²SCAN-D4": 5.3, "LC-ωPBE-D3(BJ)": 19.4, "CCSD(T)": 16.3, "ωB97M-V in C-PCM": 9.8}, "energy_without_thermal_terms_by_ωB97M-V_kJ_per_mol": -73.1, "centre": "Si2", "centre's_charge": 1.95, "centre's_neighbours": [{"atoms": "Si2–O5", "group": "OH, which leaves", "length_ang": 1.685, "bond_order": 0.67, "charge": -0.89, "hydrogen_bonds_accepted": 1}, {"atoms": "Si2–O1", "group": "OH", "length_ang": 1.671, "bond_order": 0.71, "charge": -0.92, "hydrogen_bonds_accepted": 0, "angle_from_the_leaving_atom": 121}, {"atoms": "Si2–O3", "group": "OH", "length_ang": 1.688, "bond_order": 0.66, "charge": -0.89, "hydrogen_bonds_accepted": 1, "angle_from_the_leaving_atom": 118}, {"atoms": "Si2–F4", "group": "F", "length_ang": 1.713, "bond_order": 0.49, "charge": -0.66, "hydrogen_bonds_accepted": 0, "angle_from_the_leaving_atom": 92}, {"atoms": "Si2–F7", "group": "F", "length_ang": 1.727, "bond_order": 0.46, "charge": -0.63, "hydrogen_bonds_accepted": 1, "angle_from_the_leaving_atom": 88}]}, {"point": "saddle 2", "what": "Between the two ends of its descents, H13 moves from O8 to O5 and H16 moves from F7 to O8.", "unstable_mode_per_cm": "430i", "that_mode_mostly_changes": ["O8–H13", "O5–H13"], "free_energy_at_25_C_kJ_per_mol": {"ωB97M-V": 35.7, "PBE0-D3(BJ)": 29.7, "r²SCAN-D4": 19.3, "LC-ωPBE-D3(BJ)": 35.3, "CCSD(T)": 43.4, "ωB97M-V in C-PCM": 31.0}, "energy_without_thermal_terms_by_ωB97M-V_kJ_per_mol": -39.4, "centre": "Si2", "centre's_charge": 1.97, "centre's_neighbours": [{"atoms": "Si2–O5", "group": "OH₂, which leaves", "length_ang": 1.714, "bond_order": 0.58, "charge": -0.78, "hydrogen_bonds_accepted": 0}, {"atoms": "Si2–O1", "group": "OH", "length_ang": 1.671, "bond_order": 0.71, "charge": -0.93, "hydrogen_bonds_accepted": 0, "angle_from_the_leaving_atom": 119}, {"atoms": "Si2–O3", "group": "OH", "length_ang": 1.672, "bond_order": 0.71, "charge": -0.93, "hydrogen_bonds_accepted": 0, "angle_from_the_leaving_atom": 119}, {"atoms": "Si2–F4", "group": "F", "length_ang": 1.704, "bond_order": 0.49, "charge": -0.66, "hydrogen_bonds_accepted": 0, "angle_from_the_leaving_atom": 88}, {"atoms": "Si2–F6", "group": "F", "length_ang": 1.706, "bond_order": 0.49, "charge": -0.66, "hydrogen_bonds_accepted": 0, "angle_from_the_leaving_atom": 89}], "other_changing_bonds": [{"atoms": "O5–H13", "length_ang": 1.149, "bond_order": 0.47}, {"atoms": "F7–H16", "length_ang": 1.375, "bond_order": 0.23}, {"atoms": "O8–H13", "length_ang": 1.27, "bond_order": 0.36}, {"atoms": "O8–H16", "length_ang": 1.053, "bond_order": 0.61}]}, {"point": "intermediate 2", "what": "an adduct", "molecules": "SiH₄O₃F₂ + F⁻ + 3 H₂O", "free_energy_at_25_C_kJ_per_mol": {"ωB97M-V": 28.1, "PBE0-D3(BJ)": 27.2, "r²SCAN-D4": 16.7, "LC-ωPBE-D3(BJ)": 33.9, "CCSD(T)": 33.7, "ωB97M-V in C-PCM": 23.7}, "energy_without_thermal_terms_by_ωB97M-V_kJ_per_mol": -61.5, "centre": "Si2", "centre's_charge": 1.97, "centre's_neighbours": [{"atoms": "Si2–O5", "group": "OH₂, which leaves", "length_ang": 1.889, "bond_order": 0.41, "charge": -0.73, "hydrogen_bonds_accepted": 0}, {"atoms": "Si2–O1", "group": "OH", "length_ang": 1.638, "bond_order": 0.77, "charge": -0.95, "hydrogen_bonds_accepted": 0, "angle_from_the_leaving_atom": 94}, {"atoms": "Si2–O3", "group": "OH", "length_ang": 1.664, "bond_order": 0.71, "charge": -0.93, "hydrogen_bonds_accepted": 0, "angle_from_the_leaving_atom": 84}, {"atoms": "Si2–F4", "group": "F", "length_ang": 1.693, "bond_order": 0.52, "charge": -0.65, "hydrogen_bonds_accepted": 0, "angle_from_the_leaving_atom": 173}, {"atoms": "Si2–F6", "group": "F", "length_ang": 1.64, "bond_order": 0.58, "charge": -0.61, "hydrogen_bonds_accepted": 0, "angle_from_the_leaving_atom": 85}]}, {"point": "saddle 3", "what": "Between the two ends of its descents, Si2–O5 breaks.", "unstable_mode_per_cm": "146i", "that_mode_mostly_changes": ["Si2–O5"], "free_energy_at_25_C_kJ_per_mol": {"ωB97M-V": 34.1, "PBE0-D3(BJ)": 35.4, "r²SCAN-D4": 24.7, "LC-ωPBE-D3(BJ)": 44.1, "CCSD(T)": 39.0, "ωB97M-V in C-PCM": 26.8}, "energy_without_thermal_terms_by_ωB97M-V_kJ_per_mol": -53.7, "centre": "Si2", "centre's_charge": 1.99, "centre's_neighbours": [{"atoms": "Si2–O5", "group": "OH₂, which leaves", "length_ang": 2.203, "bond_order": 0.26, "charge": -0.75, "hydrogen_bonds_accepted": 0}, {"atoms": "Si2–O1", "group": "OH", "length_ang": 1.618, "bond_order": 0.8, "charge": -0.95, "hydrogen_bonds_accepted": 0, "angle_from_the_leaving_atom": 89}, {"atoms": "Si2–O3", "group": "OH", "length_ang": 1.636, "bond_order": 0.76, "charge": -0.93, "hydrogen_bonds_accepted": 0, "angle_from_the_leaving_atom": 84}, {"atoms": "Si2–F4", "group": "F", "length_ang": 1.653, "bond_order": 0.55, "charge": -0.63, "hydrogen_bonds_accepted": 0, "angle_from_the_leaving_atom": 172}, {"atoms": "Si2–F6", "group": "F", "length_ang": 1.624, "bond_order": 0.6, "charge": -0.6, "hydrogen_bonds_accepted": 0, "angle_from_the_leaving_atom": 79}]}, {"point": "the products' complex", "molecules": "SiH₂O₂F₃⁻ + 4 H₂O", "free_energy_at_25_C_kJ_per_mol": {"ωB97M-V": -7.7, "PBE0-D3(BJ)": -3.2, "r²SCAN-D4": -12.9, "LC-ωPBE-D3(BJ)": 2.8, "CCSD(T)": -6.6, "ωB97M-V in C-PCM": -13.9}, "energy_without_thermal_terms_by_ωB97M-V_kJ_per_mol": -96.5, "centre": "Si2", "centre's_charge": 2.0, "centre's_neighbours": [{"atoms": "Si2–O5", "group": "OH₂, which leaves", "length_ang": 3.835, "bond_order": 0, "charge": -0.8, "hydrogen_bonds_accepted": 1}, {"atoms": "Si2–O1", "group": "OH", "length_ang": 1.682, "bond_order": 0.67, "charge": -0.89, "hydrogen_bonds_accepted": 1}, {"atoms": "Si2–O3", "group": "OH", "length_ang": 1.666, "bond_order": 0.7, "charge": -0.91, "hydrogen_bonds_accepted": 1}, {"atoms": "Si2–F4", "group": "F", "length_ang": 1.647, "bond_order": 0.58, "charge": -0.61, "hydrogen_bonds_accepted": 0}, {"atoms": "Si2–F6", "group": "F", "length_ang": 1.709, "bond_order": 0.5, "charge": -0.66, "hydrogen_bonds_accepted": 0}, {"atoms": "Si2–F7", "group": "F", "length_ang": 1.703, "bond_order": 0.5, "charge": -0.66, "hydrogen_bonds_accepted": 0}]}], "barrier": {"at_25_C_kJ_per_mol": {"ωB97M-V": 39.1, "PBE0-D3(BJ)": 38.5, "r²SCAN-D4": 27.6, "LC-ωPBE-D3(BJ)": 45.8, "CCSD(T)": 48.1, "ωB97M-V in C-PCM": 36.7}, "range_over_the_methods_kJ_per_mol": 20.5, "that_range_as_percent_of_ωB97M-V's_barrier": 52, "by_ωB97M-V_it_runs": "from the separate reactants to saddle 1", "its_parts_by_ωB97M-V_kJ_per_mol": {"energy_in_a_vacuum": -97.0, "the_continuum": 56.8, "zero_point_energy": 15.4, "thermal_enthalpy": -8.8, "minus_T_times_entropy": 72.7}, "the_same_rise_by_the_structures'_B3LYP-D4_kJ_per_mol": 41.0}, "rates": [{"celsius": 25, "barrier_by_ωB97M-V_kJ_per_mol": 39.1, "log10_of_the_rate_per_second_with_1_mol_per_L_of_etchant": {"ωB97M-V": 5.9, "PBE0-D3(BJ)": 6.1, "r²SCAN-D4": 8.0, "LC-ωPBE-D3(BJ)": 4.8, "CCSD(T)": 4.4, "ωB97M-V in C-PCM": 6.4}, "log10_of_the_dilute_rate_constant_from_the_separate_reactants_by_ωB97M-V_L_per_mol_s": 5.9}, {"celsius": 80, "barrier_by_ωB97M-V_kJ_per_mol": 51.8, "log10_of_the_rate_per_second_with_1_mol_per_L_of_etchant": {"ωB97M-V": 5.2, "PBE0-D3(BJ)": 5.3, "r²SCAN-D4": 7.0, "LC-ωPBE-D3(BJ)": 4.2, "CCSD(T)": 3.9, "ωB97M-V in C-PCM": 5.6}}], "net_reaction": {"about": "That bond's reaction with the neutral reagent, between separate molecules in the continuum with no explicit water, each at 1 mol/L but for water, which is pure. Against eight measured equilibria, ωB97M-V's net reactions are 28 kJ/mol (109%) too favourable for the four in which HF replaces a borate's OH, and 6 (47%) off on average for the rest. Against the NBS tables (Wagman et al., J. Phys. Chem. Ref. Data 11, Suppl. 2, 1982), ωB97M-V in SMD hydrates a lone HF 14 kJ/mol (43%) too weakly, and a water 4 kJ/mol (16%) too strongly, which by itself makes the side with HF too high.", "smiles": "F + O[Si](O)(O)F >> O + O[Si](O)(F)F", "free_energy_at_25_C_kJ_per_mol": {"ωB97M-V": -28.8, "PBE0-D3(BJ)": -27.6, "r²SCAN-D4": -31.4, "LC-ωPBE-D3(BJ)": -27.3, "CCSD(T)": -30.2, "ωB97M-V in C-PCM": -26.2}, "energy_without_thermal_terms_by_ωB97M-V_kJ_per_mol": -37.9}, "other_saddles_or_held_points": {"about": "These are the structures' own B3LYP-D4 energies, with no thermal terms, above the reactants' complex. None is on the paths above.", "list": [{"between": ["the products' complex", "intermediate 1"], "is_a_saddle": true, "energy_kJ_per_mol": 45.2, "changing_bonds_ang": ["Si–O 2.48"]}]}, "starts_in_the_search": 9794, "series": ["Si–OH, with OH or F on the centre, in which what changes is the number of F groups on the centre", "Si(OH)₂F–OH with each etchant"], "structures_ang": {"the separate cluster": ["O -1.087 -1.129 0.441", "Si -0.142 0.113 -0.001", "O 1.451 -0.195 -0.054", "O -0.678 0.520 -1.471", "F -0.366 1.325 1.038", "H -0.945 -1.585 1.284", "H 1.980 -0.239 0.757", "H -0.212 1.190 -1.994"], "the reactants' complex": ["O 0.072 1.982 1.743", "Si 1.119 1.518 0.599", "O 1.981 0.184 0.932", "F 2.222 2.693 0.572", "O 0.377 1.441 -0.846", "F 0.751 -2.134 0.875", "F -0.425 -2.245 -1.088", "O -2.093 0.440 1.986", "O 0.989 -0.489 -2.548", "O -2.066 -0.106 -0.687", "H -0.744 1.422 1.888", "H 1.532 -0.700 0.926", "H 0.697 0.769 -1.519", "H -2.167 0.135 1.045", "H -1.901 -0.360 2.499", "H 0.182 -2.209 -0.061", "H 1.921 -0.756 -2.549", "H 0.511 -1.216 -2.082", "H -1.383 0.577 -0.839", "H -1.577 -0.944 -0.848"], "saddle 1": ["O 0.812 1.962 0.165", "Si 2.185 1.081 0.220", "O 2.576 0.356 1.644", "F 3.279 2.301 0.289", "O 2.722 0.438 -1.196", "F -1.431 1.438 1.614", "F 0.848 -0.750 0.093", "O -1.317 -0.915 1.434", "O -0.672 -0.724 -2.073", "O -2.883 -1.563 -0.687", "H 0.004 1.682 0.647", "H 2.084 -0.467 1.792", "H 2.242 -0.363 -1.455", "H -0.435 -0.956 0.952", "H -1.982 -1.193 0.747", "H -1.435 0.359 1.562", "H -0.730 0.198 -2.366", "H -0.072 -0.703 -1.283", "H -3.622 -0.946 -0.806", "H -2.172 -1.236 -1.294"], "intermediate 1": ["O -2.167 -2.285 0.373", "Si -1.216 -0.990 0.831", "O -1.484 0.544 0.181", "F -2.291 -0.677 2.127", "O 0.078 -1.190 1.891", "F 1.318 1.951 -2.609", "F -0.115 -1.288 -0.466", "O -0.071 -0.439 -3.093", "O 0.780 1.970 -0.283", "O 2.306 0.267 1.175", "H -1.835 -2.752 -0.407", "H -2.119 1.071 0.689", "H -0.162 -1.076 2.822", "H -0.088 1.502 -0.160", "H -0.129 -0.746 -2.167", "H 0.422 0.402 -3.027", "H 1.424 1.417 0.235", "H 1.096 1.960 -1.585", "H 2.694 0.655 1.974", "H 1.559 -0.296 1.497"], "saddle 2": ["O -0.732 -2.881 -1.789", "Si -0.207 -1.300 -1.918", "O 0.244 -0.648 -3.390", "F -1.821 -0.789 -2.111", "O -0.141 -0.323 -0.511", "F 1.415 -1.744 -1.632", "F -1.176 2.172 2.398", "O -1.940 1.005 0.411", "O 1.940 -0.125 1.025", "O 1.215 1.528 3.016", "H -2.227 1.669 -0.235", "H -0.492 -0.250 -3.876", "H -1.002 0.313 -0.094", "H 0.263 1.782 2.810", "H 1.708 0.491 1.775", "H -1.612 1.527 1.265", "H 2.698 0.281 0.579", "H 0.701 -0.262 0.052", "H -0.014 -3.514 -1.643", "H 1.182 1.067 3.867"], "intermediate 2": ["O 0.283 1.827 -0.234", "Si -0.356 1.621 1.261", "O 0.504 0.983 2.535", "F -0.014 3.214 1.717", "O -0.859 -0.172 0.945", "F -1.966 1.898 1.408", "F 0.075 0.230 -2.263", "O 1.841 -1.553 -1.731", "O -2.116 -0.659 -1.305", "O 1.077 -1.925 0.826", "H 0.198 1.148 -0.960", "H 0.977 1.650 3.053", "H -1.438 -0.354 0.139", "H 1.150 -0.874 -1.996", "H 1.420 -1.836 -0.105", "H 1.672 -2.325 -2.291", "H -2.840 -0.050 -1.513", "H -1.316 -0.314 -1.805", "H 1.815 -1.665 1.399", "H -0.104 -0.846 0.923"], "saddle 3": ["O -1.211 -0.036 -1.624", "Si 0.010 -1.044 -1.956", "O 1.576 -0.579 -1.881", "F -0.104 -0.985 -3.605", "O 0.249 -1.420 0.201", "F -0.324 -2.632 -1.890", "F -1.818 1.150 0.541", "O 0.331 2.475 1.060", "O -2.011 -1.145 1.672", "O 2.103 0.512 0.606", "H -1.401 0.381 -0.729", "H 1.923 -0.230 -1.031", "H -0.571 -1.414 0.762", "H 0.870 -0.773 0.609", "H 0.378 3.196 0.415", "H -0.526 1.993 0.858", "H -2.016 -0.201 1.340", "H -1.830 -1.086 2.622", "H 1.533 1.307 0.799", "H 2.840 0.529 1.234"], "the products' complex": ["O -2.063 0.602 0.083", "Si -1.355 -0.108 1.433", "O 0.015 -1.049 1.327", "F -2.044 0.124 2.911", "O -0.428 1.890 -1.706", "F -2.321 -1.504 1.236", "F -0.453 1.318 1.658", "O 1.750 0.158 -1.663", "O 2.481 0.127 0.977", "O 0.473 -2.277 -1.100", "H -1.040 1.475 -1.050", "H 0.872 -0.557 1.335", "H -2.709 0.035 -0.364", "H 2.296 0.229 0.008", "H -0.213 2.757 -1.332", "H 1.003 0.802 -1.703", "H -0.368 -2.402 -1.563", "H 2.570 1.032 1.313", "H 1.308 -0.719 -1.594", "H 0.225 -1.933 -0.208"]}, "run_times": ["search by a learned potential (OrbMol-v2) plus a model of solvation, 2 runs (12 to 20 atoms): 333 to 1,129 s each on 16 vCPUs (AMD EPYC).", "convergence of saddles, with the descents to their ends, by B3LYP-D4 in C-PCM water, in PySCF, 4 runs (20 atoms): 411 to 445 s each on 8 vCPUs (AMD EPYC).", "relaxation of the lowest candidates by B3LYP-D4 in C-PCM water, in PySCF, 4 runs (20 atoms): 264 to 282 s each on 8 vCPUs (AMD EPYC).", "vibrations by B3LYP-D4 in C-PCM water, in PySCF, 7 runs (20 atoms): 260 to 389 s each on 16 vCPUs (AMD EPYC, Intel Xeon).", "search by a learned potential (OrbMol-v2) plus a model of solvation, 4 runs (2 to 8 atoms): 10 to 142 s each on 4 vCPUs (AMD EPYC).", "relaxation of the lowest candidates by B3LYP-D4 in C-PCM water, in PySCF, 5 runs (2 to 12 atoms): 12 to 105 s each on 4 vCPUs (AMD EPYC).", "vibrations by B3LYP-D4 in C-PCM water, in PySCF, 5 runs (2 to 12 atoms): 7 to 189 s each on 4 vCPUs (AMD EPYC).", "def2-TZVPD single points in PySCF, in four functionals in SMD water, and in ωB97M-V also in C-PCM and a vacuum, 12 runs (2 to 20 atoms): 11 to 452 s each on 4 vCPUs (AMD EPYC, Intel Xeon)."]}